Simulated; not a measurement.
{"subject": "Segregation of Mo in place of Si to the (211) twin boundary of MoSi2 (C11b)", "series": ["Guests in place of Si at the (211) twin boundary of MoSi2 (C11b), in which the guest changes", "Mo in place of Si at the grain boundaries of MoSi2 (C11b), in which the boundary changes"], "method": "Plane-wave PAW r²SCAN, at a cutoff of 450 eV, with no spin–orbit coupling, zero-point energy or entropy. The periodic cell has 162 sites and one guest for every 0.85 nm² of the boundary, 8.4 Å from its images. Its size is fixed, and its second boundary, whose atoms are held, is 12.9 Å away. The learned potential PET-MAD proposed forms at the boundary from 46 starts. r²SCAN relaxed 5 of those forms, mostly the likeliest to be lowest. The perfect crystal, in a cell of 81 sites, was searched likewise. A guest beside a vacancy wasn't tried, and a large one may lie lower there. Relaxations ran to 0.015 eV/Å, looser than the program's default, on 4 k-points with a Gaussian smearing of 0.25 eV. Each energy is a single point on 27 k-points, at a smearing of 0.15 eV, with a search for lower electronic states, extrapolated to no smearing. In those the program solves a few k-points and interpolates to the rest, which isn't its default, and the search's trials take a coarser mesh. The other cells' meshes are about as dense. The other methods are such single points on r²SCAN's lowest structures, scaled to their own volume of MoSi2: PBEsol (300 eV, lengths × 0.9978) and RPBE (300 eV, lengths × 1.0101). Neighbours are an element's atoms up to 1.25 times as far as its nearest. A segregation energy is a form's energy less that of the guest's lowest form in the perfect crystal, so a negative one means that the boundary binds it. The perfect crystal's lowest form was also relaxed in r²SCAN in a cell of 432 sites. That changes its lowest energy by -0.07 eV in r²SCAN, -0.08 eV in PBEsol and -0.06 eV in RPBE, and the segregation energies count from there. Whether the guest would dissolve or precipitate isn't tested.", "known_errors": "In our tests on 6 cases in conducting compounds, twice the area moved the lowest segregation energy by 0.03 eV on average (3% of the mean size, and at most 0.05 eV), and the change in the work of separation by 0.02 eV on average (2% of the mean size, and at most 0.03 eV). Harder searches on other potentials found a form over 0.05 eV lower, in the bulk or at the boundary, in 1 of 20 random cases, and on the faces in 1 of 20. The wider cells were of NiAl, RuAl and TiN, the searches were in those, ZrN and TaN, and neither had a silicide or an antisite. In MoSi2 and WSi2 a defect's energy can converge slowly with the cell's size. So a weak binding's sign may differ at a lower coverage. ", "lab_check": "Too few measurements could be compared to pass or fail our segregation energies in conducting compounds. Against the only one, a loosely measured free energy in NiAl, r²SCAN bound the guest too strongly, by 438% of the measured size.", "clean_boundary": {"method": "r²SCAN", "crystal": "C11b", "disorientation_deg": 42.11, "energy_J_m2": 1.551, "excess_volume_A": 0.22, "work_of_separation_J_m2": 3.24, "roomiest_hole_radius_A": 2.23, "roomiest_hole_radius_in_the_bulk_A": 1.73, "repeat_in_coincidence_cells": 1, "found_by": "A search of 886 trials on interatomic potentials, ranked by the learned PET-MAD, varied the grains' slide, the boundary's number of atoms and its repeat, at the crystal's composition. r²SCAN relaxed the lowest candidates, and this is the lowest of those that ended soundly, or the simplest that ties with it."}, "in_the_perfect_crystal": [{"form": "in place of Si", "r²SCAN": {"site_without_the_guest": {"neighbours": "9 Si at a mean 2.88 Å and 5 Mo at a mean 2.60 Å", "Voronoi_volume_A3": 13.4}, "guest_to_neighbours_A": {"Mo": [2.56, 2.67, 2.67, 2.67, 2.67], "Si": [2.65, 2.65, 2.65, 2.65, 2.67, 3.18, 3.18, 3.19, 3.19]}, "guest_Voronoi_volume_A3": 13.9, "largest_move_of_the_host_A": 0.06, "guest_Bader_charge_e": 0.44, "guest_Hirshfeld_moment_muB": 0.85}, "PBEsol": {"guest_Hirshfeld_moment_muB": 0.55}, "RPBE": {"guest_Hirshfeld_moment_muB": 0.68}}], "at_the_boundary": [{"form": "in place of Si, on the plane (the roomiest site)", "such_places_per_nm2": 3.51, "r²SCAN": {"site_without_the_guest": {"neighbours": "5 Si at a mean 2.67 Å and 6 Mo at a mean 2.85 Å", "Voronoi_volume_A3": 15.3}, "guest_to_neighbours_A": {"Si": [2.61, 2.68, 2.68, 2.73, 2.73, 3.16, 3.16], "Mo": [2.64, 2.64, 2.67, 2.8, 3.16, 3.16]}, "guest_Voronoi_volume_A3": 15.3, "largest_move_of_the_host_A": 0.06, "guest_Bader_charge_e": 0.43, "guest_Hirshfeld_moment_muB": 0.0, "segregation_energy_eV": -3.07}, "PBEsol": {"guest_Hirshfeld_moment_muB": 0.0}, "RPBE": {"guest_Hirshfeld_moment_muB": 0.0}}, {"form": "in place of Si, 0.7 Å from the plane", "such_places_per_nm2": 7.03, "r²SCAN": {"site_without_the_guest": {"neighbours": "7 Si at a mean 2.73 Å and 4 Mo at a mean 2.59 Å", "Voronoi_volume_A3": 13.9}, "guest_off_that_site_A": 0.65, "guest_to_neighbours_A": {"Si": [2.25, 2.58, 2.63, 2.69], "Mo": [2.61, 2.68, 2.89, 2.98, 3.22]}, "guest_Voronoi_volume_A3": 14.9, "largest_move_of_the_host_A": 0.27, "guest_Bader_charge_e": 0.04, "guest_Hirshfeld_moment_muB": 0.0, "segregation_energy_eV": -1.93}}, {"form": "in place of Si, on the plane (the tightest site)", "such_places_per_nm2": 3.51, "r²SCAN": {"site_without_the_guest": {"neighbours": "5 Si at a mean 2.58 Å and 4 Mo at a mean 2.48 Å", "Voronoi_volume_A3": 13.2}, "guest_off_that_site_A": 0.54, "guest_to_neighbours_A": {"Si": [2.33, 2.56, 2.56, 2.62, 2.62], "Mo": [2.46, 2.48, 2.87, 2.87]}, "guest_Voronoi_volume_A3": 14.0, "largest_move_of_the_host_A": 0.34, "guest_Bader_charge_e": 0.08, "guest_Hirshfeld_moment_muB": 0.0, "segregation_energy_eV": -1.75}}, {"form": "in place of Si, 1.9 Å from the plane", "such_places_per_nm2": 7.03, "r²SCAN": {"site_without_the_guest": {"neighbours": "8 Si at a mean 2.84 Å and 5 Mo at a mean 2.63 Å", "Voronoi_volume_A3": 13.9}, "guest_off_that_site_A": 0.72, "guest_to_neighbours_A": {"Si": [2.48, 2.58, 2.65, 2.67, 2.68, 2.86, 3.08], "Mo": [2.53, 2.61, 2.79, 2.96]}, "guest_Voronoi_volume_A3": 14.7, "largest_move_of_the_host_A": 0.31, "guest_Bader_charge_e": 0.35, "guest_Hirshfeld_moment_muB": 0.0, "segregation_energy_eV": -1.48}}], "lowest_form": {"segregation_energy_eV": {"r²SCAN": -3.07, "PBEsol": -3.05, "RPBE": -2.91}, "agreement": "The methods agree on the sign. In r²SCAN, PBEsol and RPBE the boundary binds the guest. They span 0.16 eV, or 5% of the largest."}, "cohesion": {"method": "The cell is parted at the weakest cut that was found for the clean boundary (others may be as weak) by 13 Å of vacuum, with a dipole correction, and relaxed. The change in the work of separation is the guest's energy on the faces less that in its lowest form at the boundary (Rice and Wang's measure), so a positive one strengthens it and a negative one embrittles it. This is ideal brittle parting, with no plasticity, and it matters only as far as the guest gathers there. r²SCAN relaxed 3 of the potential's forms on the faces.", "lab_check": "Too few measurements could be compared to pass or fail our changes to cohesion in conducting compounds. r²SCAN had the right sign for 0 of 2 guests that mechanical tests find to strengthen NiAl's boundaries, or for 2 of 2 with the guest left where the cut finds it. No other compound was checked.", "with_the_guest_in_its_lowest_form_on_or_just_under_either_face": {"form": "in place of Si, 0.8 Å beneath the outermost plane of a face that ends in Mo and Si, though open to the vacuum", "r²SCAN": {"site_without_the_guest": {"neighbours": "5 Si at a mean 2.70 Å and 4 Mo at a mean 2.60 Å"}, "guest_off_that_site_A": 0.65, "guest_to_neighbours_A": {"Si": [2.63, 2.64, 2.67, 2.69, 3.07], "Mo": [2.64, 2.67, 2.72, 3.15]}, "largest_move_of_the_host_A": 0.26, "guest_Bader_charge_e": 0.4, "guest_Hirshfeld_moment_muB": 0.0, "change_in_work_function_eV": 0.06, "segregation_energy_eV": -2.76}, "PBEsol": {"guest_Hirshfeld_moment_muB": 0.0}, "RPBE": {"guest_Hirshfeld_moment_muB": 0.0}, "change_in_work_of_separation_eV_per_guest": {"r²SCAN": 0.31, "PBEsol": 0.28, "RPBE": 0.26}, "at_this_coverage": {"r²SCAN": {"J_m2": 0.06, "percent_of_the_clean_work": 1.8}}, "agreement": "The methods agree on the sign. In r²SCAN, PBEsol and RPBE it raises the work of separation of the boundary. They span 0.05 eV, or 16% of the largest."}, "with_the_guest_left_where_that_cut_finds_it": {"form": "in place of Si, 0.7 Å beneath the outermost plane of a face that ends in Mo and Si, though open to the vacuum", "r²SCAN": {"site_without_the_guest": {"neighbours": "4 Si at a mean 2.55 Å and 4 Mo at a mean 2.60 Å"}, "guest_to_neighbours_A": {"Si": [2.54, 2.57, 2.61, 2.72], "Mo": [2.58, 2.58, 2.67, 2.73]}, "largest_move_of_the_host_A": 0.13, "guest_Bader_charge_e": 0.33, "guest_Hirshfeld_moment_muB": 0.0, "change_in_work_function_eV": 0.05, "segregation_energy_eV": -2.27}, "PBEsol": {"guest_Hirshfeld_moment_muB": 0.0}, "RPBE": {"guest_Hirshfeld_moment_muB": 0.0}, "change_in_work_of_separation_eV_per_guest": {"r²SCAN": 0.8, "PBEsol": 0.73, "RPBE": 0.71}, "at_this_coverage": {"r²SCAN": {"J_m2": 0.15, "percent_of_the_clean_work": 4.6}}, "agreement": "The methods agree on the sign. In r²SCAN, PBEsol and RPBE it raises the work of this parting, which isn't the easiest. They span 0.09 eV, or 11% of the largest."}}, "structure": {"about": "The lowest form at the boundary, relaxed in r²SCAN, in Å, from the guest outwards. The boundary is normal to z.", "cell": [[9.307, 3.974, 0.0], [-2.864, 7.948, 0.0], [0.0, 0.0, 25.791]], "atoms": "Mo 0.00 0.00 0.00; Si 2.23 -1.36 0.00; Mo -1.89 0.98 -1.56; Mo -1.89 0.98 1.56; Mo 2.40 1.15 0.00; Si 0.32 2.35 1.23; Si 0.32 2.35 -1.23; Si -1.82 -1.61 -1.25; Si -1.82 -1.61 1.25; Mo 0.22 -2.79 0.00; Si 0.98 -1.82 2.39; Si 0.98 -1.82 -2.39; Mo 1.02 0.70 2.91; Mo 1.02 0.70 -2.91; Si -1.11 -0.68 -3.45; Si -1.11 -0.68 3.45; Si 3.18 -0.42 2.00; Si 3.18 -0.42 -2.00; Si -2.86 2.67 0.00; Si -1.14 1.87 -3.87; Si -1.14 1.87 3.87; Si 2.13 3.90 0.00; Si -1.85 3.57 -2.01; Si -1.86 3.57 2.01; Si -4.01 -0.40 -2.01; Si -4.01 -0.40 2.01; Si 3.14 2.13 2.45; Si 3.14 2.13 -2.45; Mo -1.12 -3.24 -2.96; Mo -1.12 -3.24 2.96; Si -2.17 -4.01 0.00; Mo 3.16 -3.04 1.56; Mo 3.16 -3.04 -1.56; Si 1.04 3.29 3.44; Si 1.05 3.29 -3.44; Mo -4.78 1.16 0.00; Si 4.35 2.65 0.00; Si -4.05 2.14 -2.46; Si -4.05 2.14 2.46; Si 1.74 -0.95 4.82; Si 1.74 -0.95 -4.82; Mo -3.99 -2.99 -1.57; Mo -3.99 -2.99 1.57; Mo -3.28 0.47 -4.33; Mo -3.28 0.47 4.33; Si -3.29 -2.11 -3.86; Si -3.29 -2.11 3.86; Si 5.34 -1.62 1.21; Si 5.34 -1.62 -1.21; Mo -0.41 0.21 -5.75; Mo -0.41 0.21 5.75; Si 1.73 1.59 5.27; Si 1.74 1.59 -5.27; Si -0.41 -2.38 -5.26; Si -0.41 -2.38 5.26; Mo 3.88 0.47 4.33; Mo 3.88 0.47 -4.33; Mo 1.74 -3.51 4.34; Mo 1.74 -3.51 -4.34; Si 3.87 -2.12 3.85; Si 3.87 -2.12 -3.85; Mo 3.17 4.70 2.95; Mo 3.17 4.70 -2.95; Si -3.27 3.03 -4.83; Si -3.27 3.03 4.83; Si -3.26 -4.64 -3.42; Si -3.26 -4.64 3.42; Si -0.41 2.79 6.22; Si -0.41 2.79 -6.22; Si -2.55 -1.19 -6.22; Si -2.56 -1.19 6.22; Si 3.89 3.03 4.83; Si 3.89 3.03 -4.83; Si -2.56 1.34 -6.69; Si -2.56 1.34 6.69; Mo 1.74 4.18 5.75; Mo 1.74 4.18 -5.75; Mo -2.56 -3.77 -5.75; Mo -2.56 -3.77 5.75; Mo 2.46 -0.06 7.14; Mo 2.46 -0.06 -7.14; Si 2.45 -2.63 6.68; Si 2.45 -2.63 -6.68; Si -5.43 1.60 -5.26; Si -5.43 1.60 5.26; Si 0.32 -1.45 7.65; Si 0.32 -1.45 -7.65; Si 4.60 -1.19 6.22; Si 4.60 -1.19 -6.22; Si 0.30 1.09 8.07; Si 0.30 1.09 -8.07; Mo 0.31 -4.03 7.15; Mo 0.31 -4.03 -7.15; Si 4.60 1.34 6.68; Si 4.60 1.34 -6.69; Si 2.46 2.53 7.65; Si 2.46 2.53 -7.65; Mo -4.70 -0.05 -7.14; Mo -4.70 -0.05 7.14; Mo -1.84 -0.32 -8.56; Mo -1.84 -0.32 8.56; Si -1.85 -2.89 8.07; Si -1.85 -2.89 -8.07; Mo 0.31 3.65 -8.57; Mo 0.31 3.65 8.57; Si -4.70 2.53 -7.65; Si -4.70 2.53 7.64; Si -1.83 2.26 -9.05; Si -1.83 2.26 9.05; Si 3.18 -1.72 9.05; Si 3.18 -1.72 -9.05; Si 2.45 5.06 8.07; Si 2.45 5.06 -8.07; Si 3.15 0.81 9.47; Si 3.15 0.81 -9.47; Mo 1.01 -0.58 9.95; Mo 1.01 -0.58 -9.95; Si -3.98 -1.72 9.05; Si -3.98 -1.72 -9.05; Si 1.00 -3.16 9.47; Si 1.00 -3.16 -9.47; Mo 5.32 -0.32 8.56; Mo 5.32 -0.32 -8.56; Si -4.01 0.81 9.47; Si -4.01 0.81 -9.47; Si 1.06 1.99 10.45; Si 1.06 1.99 -10.45; Si -1.09 -1.98 10.45; Si -1.09 -1.98 -10.45; Si -1.12 0.55 -10.90; Si -1.12 0.55 10.90; Mo 3.16 3.39 -9.95; Mo 3.16 3.39 9.95; Mo -1.13 -4.55 9.95; Mo -1.13 -4.55 -9.95; Mo -1.11 3.15 11.33; Mo -1.11 3.15 -11.33; Mo -3.26 -0.82 11.33; Mo -3.26 -0.82 -11.33; Si 1.03 4.52 -10.90; Si 1.03 4.52 10.90; Si -3.26 -3.42 -10.90; Si -3.26 -3.42 10.90; Si 1.71 -2.21 11.67; Si 1.71 -2.21 -11.67; Mo 3.90 -0.82 11.33; Mo 3.90 -0.82 -11.33; Si 6.07 -1.98 10.45; Si 6.07 -1.98 -10.45; Si -3.30 1.76 11.67; Si -3.30 1.76 -11.67; Si 3.86 1.76 11.67; Si 3.86 1.76 -11.67; Mo -0.33 -1.01 -12.90; Si -0.14 1.48 -12.90; Si 2.07 0.20 -12.90; Si -2.29 -2.49 -12.90; Mo 1.82 2.96 -12.90; Si -0.08 -3.78 -12.90; Si -5.09 0.20 -12.90; Si 4.87 -2.49 -12.90; Mo -2.48 -4.99 -12.90"}, "run_times": ["relaxations with the learned potential PET-MAD, which propose the guest's sites, 3 runs (81 to 162 atoms): 51 to 170 s each on 16 vCPUs (AMD EPYC, Intel Xeon).", "r²SCAN relaxation, 16 runs (81 to 162 atoms): 65 to 1,265 s each on 8 vCPUs (AMD EPYC, Intel Xeon).", "r²SCAN single point, with a search for lower electronic states, in the DFT code, 3 runs (81 atoms): 231 to 405 s each on 8 vCPUs (AMD EPYC).", "r²SCAN single point, with a search for lower electronic states, in the DFT code, 3 runs (81 to 162 atoms): 239 to 1,562 s each on 16 vCPUs (Intel Xeon).", "PBEsol stresses of the perfect crystal, for its lattice, in the DFT code (3 atoms): 20 s on 16 vCPUs (AMD EPYC).", "PBEsol single point, with a search for lower electronic states, in the DFT code, 4 runs (81 atoms): 78 to 201 s each on 8 vCPUs (AMD EPYC, Intel Xeon).", "RPBE stresses of the perfect crystal, for its lattice, in the DFT code (3 atoms): 19 s on 16 vCPUs (AMD EPYC).", "RPBE single point, with a search for lower electronic states, in the DFT code, 4 runs (81 atoms): 99 to 150 s each on 8 vCPUs (AMD EPYC, Intel Xeon).", "r²SCAN single point, with a search for lower electronic states, in the DFT code, 6 runs (162 atoms): 27 to 47 s each on one H200.", "PBEsol single point, with a search for lower electronic states, in the DFT code, 3 runs (162 atoms): 14 to 20 s each on one H200.", "RPBE single point, with a search for lower electronic states, in the DFT code, 4 runs (162 to 432 atoms): 17 to 32 s each on one H100.", "PBEsol single point, with a search for lower electronic states, in the DFT code, 2 runs (162 atoms): 261 to 677 s each on 16 vCPUs (AMD EPYC, Intel Xeon).", "RPBE single point, with a search for lower electronic states, in the DFT code, 2 runs (162 atoms): 269 to 463 s each on 16 vCPUs (AMD EPYC, Intel Xeon).", "RPBE single point, with a search for lower electronic states, in the DFT code (162 atoms): 22 s on one H200.", "r²SCAN single point, with a search for lower electronic states, in the DFT code, 3 runs (81 to 432 atoms): 16 to 69 s each on one H100.", "rev-vdW-DF2 stresses of the perfect crystal, for its lattice, in the DFT code (3 atoms): 36 s on 16 vCPUs (Intel Xeon).", "rev-vdW-DF2 single point, with a search for lower electronic states, in the DFT code, 2 runs (81 atoms): 112 to 136 s each on 8 vCPUs (AMD EPYC).", "r²SCAN relaxation (432 atoms): 32 s on one H100.", "PBEsol single point, with a search for lower electronic states, in the DFT code, 2 runs (432 atoms): 35 s each on one H100.", "rev-vdW-DF2 single point, with a search for lower electronic states, in the DFT code, 2 runs (432 atoms): 34 to 38 s each on one H100."]}